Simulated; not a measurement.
{"formula": "Ta6O13(TeO3)2", "space_group": "P6_3/m", "property": "point defect", "of": {"defect": "Tm on Te's site"}, "method": {"name": "r²SCAN+rVV10 supercell at one k-point, searched from several starting structures in PBEsol, relaxed in VASP, given its energies by single points in our DFT code, corrected for its size, and set against HSE06's band edges, with the 4f electrons of Tm held in the core, as many as Tm³⁺ has", "program": "VASP 6.6.1 for the supercells' structures, with our DFT code for their energies, our DFT code for the band edges and the permittivity, and pydefect 0.10.1 for the correction", "known_error": "This sort of defect wasn't checked systematically, but donors' levels deeper than 0.1 eV were 0.4 eV from measured ones on average, and anion vacancies' 0.6 eV; any level at which the 4f shell of Tm gains or loses an electron is missing, and so is any charge that needs one; formation energies were 0.5 eV off for Schottky and Frenkel pairs, nearly all in halides, and a like calculation of neutral oxygen vacancies was 0.8 eV off. All those tests but the oxygen vacancies' had VASP's energies for the supercells, and not our DFT code's. The cells weren't relaxed again in our DFT code, which would usually change the energies only slightly."}, "notes": ["Charges from +3 to −1 were calculated, in a supercell of 162 atoms whose images lie 10.8 Å apart. There, at one mean-value k-point, away from Γ, VASP relaxed 15 defect structures with PBEsol, and then, with r²SCAN+rVV10, the best at each charge that the defect held. A relaxation stops, often at its first step in the second functional, once it is predicted to gain under 4 meV more in the first or 8 meV in the second, and that gain is counted. One that runs out of steps may have up to 50 meV left. The size correction (after Kumagai and Oba) uses a static permittivity of 25 to 31 by axis.", "The competing phases have Tm only as trivalent, so a real phase with another valence could raise the defect's least cost.", "The 4f electrons of Tm are held in the core, so any band edge, level or trapping that they would bring is left out.", "The remaining notes are on the crystal's structure and ground state.", "In a wide-gap oxide of Ti, V, Nb, Ta, Mo or W, the gap in r²SCAN+rVV10 is typically 0 to 15% below the measured edge of absorption, by our tests."], "values": {"host_band_gap_eV": 4.33, "stable_charges": [3, 1, -1], "transition_levels": [{"charges": "+3/+1", "above_valence_band_eV": 1.22, "below_conduction_band_eV": 3.12}, {"charges": "+1/-1", "above_valence_band_eV": 2.08, "below_conduction_band_eV": 2.26}], "formation_energy_with_fermi_level_at_valence_band_top_eV": {"+3": -3.57, "+2": -1.81, "+1": null, "0": 1.78, "-1": 3.01}, "formation_energy_with_fermi_level_in_mid_gap_eV": 0.85, "growth_for_these_energies": {"favours_the_defect": "most", "chemical_potentials_from_elements_at_0_K_eV": {"Tm": -9.39, "Te": -1.28}, "in_equilibrium_with": ["O₂ gas at 1000 K and 1 bar", "solid Ta₂O₅ (structure by analogy)", "solid TmTaO₄ from the Materials Project"]}}, "structure": {"cell": {"a": 6.228, "c": 20.575}, "sites": [["Ta", "12i", 0.0015, 0.3615, 0.1588], ["Te", "4f", "1/3", "2/3", 0.5123], ["O", "4f", "1/3", "2/3", 0.1384], ["O", "4f", "1/3", "2/3", 0.6672], ["O", "6h", 0.036, 0.415, 0.25], ["O", "12i", 0.0007, 0.7536, 0.1567], ["O", "12i", 0.057, 0.6324, 0.561]], "relaxed_in": "r²SCAN+rVV10", "starting_structure": "a guess, made by putting other elements into another crystal's structure, and relaxing or resizing it with learned potentials"}, "ground_state": {"method": "r²SCAN+rVV10", "program": "our DFT code", "energy_above_hull_meV_per_atom": 0, "magnetic_order": "none"}, "notes_on_the_results": {"notes": ["Aligned by the mean electrostatic potential, HSE06's valence-band top lies 0.56 eV below r²SCAN+rVV10's, and its conduction-band bottom 0.33 eV above r²SCAN+rVV10's, whose gap is 3.44 eV with the supercell's settings. These values leave out spin–orbit coupling, which narrows the ground state's gap by 0.05 eV. Unless it is said below, a deep level stays put while those edges move, so its depth changes by that edge's shift.", "The formation energies and levels are from single points in our DFT code with r²SCAN+rVV10, at the same k-point, on the structures that VASP relaxed: the perfect cell's and the defect's at charges of +3, +2, +1, 0 and −1, and also as the trapped hole distorts it. The elements' energies are our DFT code's too, as the chemical potentials are. The structures, the spins and the orbitals that decide which states count are VASP's. So are r²SCAN's own gap and band edges above. Our DFT code holds the 4f electrons of Tm in the core too, with an f projector that was set by agreement with VASP.", "The level (+3/+1) takes more than one electron at once (negative U), and there the charge +2 lies 0.54 eV higher. The level (+1/−1) takes more than one electron at once (negative U), and there the charge 0 lies 0.84 eV higher.", "At a charge of −1, it has 7 O at 2.17 to 2.60 Å, where Te had 3 O at 1.91 Å, and lies 0.4 Å off the site. At a charge of +1, it has 7 O at 2.25 to 2.46 Å, where Te had 3 O at 1.91 Å, and lies 0.4 Å off the site. At a charge of +3, it has 8 O at 2.32 to 2.61 Å, where Te had 3 O at 1.91 Å, and lies 0.3 Å off the site, and 3 O atoms have moved 0.7 to 0.9 Å towards the defect's site.", "O₂ is taken as no richer than at 1000 K and 1 bar, and all else is at 0 K. With the Fermi level near enough to the valence-band top, or less than 1.32 eV below the conduction-band bottom, its energy is below zero, so it would form until it had pushed the Fermi level back. The supercell's shape and volume were held, and the strain around this Tm reaches its images, so the formation energies may be too high or too low.", "This Tm has no valence electron left to give once the defect's charge is −1, so at +1 and +3 the further holes are on the host's atoms. Only the nearest neighbours are listed, so longer bonds may be left out. In such a compound of Ta, HSE06's gap may be too wide as well as too narrow, and the levels' depths err with it. The edges' error also passes into the formation energies of charged states, and of those with a shallow or localised carrier.", "With two or more holes, this defect may have a lower structure than the search found, since two O atoms can then bond, and not every pair was tried. So the values that this is likeliest to change aren't given, and the others are for the structures that were found."]}, "run_times": {"this_property": ["Our DFT code, r²SCAN single point, 2 runs (54 atoms): 13 s (32 k-points) and 17 s (72 k-points) on 16 vCPUs.", "Our DFT code, r²SCAN single point with band energies, 4 runs (54 atoms): from 15 s (50 k-points, bands at 4 k-points) to 25 s (32 k-points, bands at 25 k-points) on 16 vCPUs (AMD EPYC), summing to 86 s.", "Our DFT code, HSE06 single point with band energies (54 atoms, 9 k-points, bands at 3 k-points): 2.7 min on 32 vCPUs (AMD EPYC).", "Our DFT code, r²SCAN DFPT Γ-point phonons, permittivity and Born charges with their ground state (54 atoms, 32 k-points, further k-points of its own for the field's response): 5.2 min on 16 vCPUs (AMD EPYC).", "pydefect, finite-size charge corrections, 22 runs: 2 to 9 s each on 4 vCPUs, summing to 74 s.", "Our DFT code, r²SCAN+rVV10 single point, 6 runs (162 atoms, 1 k-point): from 76 s (charged cell) to 2.3 min (spin-polarised) on 16 vCPUs (Intel Xeon), summing to 11 min.", "Our DFT code, r²SCAN+rVV10 single point (162 atoms, 1 k-point): 3.2 min on 4 vCPUs (Intel Xeon).", "Our DFT code, r²SCAN+rVV10 single point with band energies, 2 runs (54 atoms, 50 k-points): 53 s (bands at 13 k-points) and 2.8 min (bands at 4 k-points) on 4 vCPUs (Intel Xeon).", "Its runs, timed or not, include those on the perfect crystal, and any on an element, but not those behind its hull of competing phases."]}}